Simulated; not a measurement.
{"formula": "GeBr3Cl", "space_group": "Pmn2_1", "property": "spin–orbit splittings at the band edges", "method": {"name": "r²SCAN with spin–orbit coupling", "program": "dft", "known_error": "In our tests on 11 semiconductors with no atom heavier than tellurium, r²SCAN's split-off energies were typically 5% under the measured ones (in Carrier and Wei, arXiv:cond-mat/0403409), while its gaps are usually too narrow, and its spin splittings have had only one test against measurement (Sakano et al., arXiv:1205.3005)."}, "notes": ["The bands, and so the gap, were made self-consistent with spin–orbit coupling, with no atom moved.", "Coordinates of k are in the reciprocal axes of the conventional cell.", "The remaining notes are on the crystal's structure and ground state.", "In a crystal of molecules, the gap in r²SCAN+rVV10 was typically 35 to 45% narrower than by G₀W₀ in our tests."], "caution": "The crystal's structure or ground state is in some doubt; see the notes after the results.", "structure": {"cell": {"a": 7.908, "b": 6.499, "c": 6.387}, "sites": [["Ge", "2a", 0, 0.1663, 0], ["Br", "2a", 0, 0.1868, 0.3557], ["Br", "4b", 0.2342, 0.3266, 0.8719], ["Cl", "2a", 0, 0.8543, 0.8986]], "relaxed_in": "r²SCAN+rVV10", "starting_structure": "a calculated one from the Alexandria database"}, "values": {"r²SCAN_gap_without_the_coupling_eV": 3.53, "r²SCAN_gap_with_the_coupling_eV": 3.49, "valence_top_at": "near k = (0, 0.03, 0.39)", "conduction_bottom_at": "Γ", "valence_spin_splitting_meV": 1, "conduction_spin_splitting_meV": 0, "conduction_spin_splitting_coefficient_α_eV_Å": "under 0.05"}, "ground_state": {"method": "r²SCAN+rVV10", "program": "dft", "energy_above_hull_meV_per_atom": 11, "magnetic_order": "none"}, "notes_on_the_results": {"notes": ["Without the coupling, neither edge is a threefold level that lies clear of the other bands, so no split-off energy is given.", "Spins at the valence edge: the band's two branches lie within 1 meV of each other. The edge lies 0.113 Å⁻¹ from the zone-boundary point k = (0, 0, 0.5), where time reversal makes them meet, and 36 meV higher than the band there. That is more than the splitting, so the edge has been moved by something else, and no linear coefficient describes it.", "Spins at the conduction edge: the band's two branches lie within 1 meV of each other. Near Γ they have no splitting that is linear in k, or one with a coefficient under 0.05 eV Å. The fit gives about 0.049, which is too small to be resolved here.", "The remaining notes are on the crystal's structure and ground state.", "The crystal's relaxation moved far from the starting structure."]}, "run_times": {"this_property": ["r²SCAN single point, 2 runs (10 atoms): 12 s (36 k-points) and 29 s (120 k-points) on 4 vCPUs (Intel Xeon).", "r²SCAN single point with band energies, 3 runs (10 atoms, 36 k-points): from 18 s (bands at 15 k-points) to 33 s (bands at 56 k-points) on 4 vCPUs (Intel Xeon), summing to 79 s.", "r²SCAN+SOC single point with band energies (10 atoms, 36 k-points, with a search for the band edges over many further k-points): 53 s on 16 vCPUs (Intel Xeon).", "Together these used 22 vCPU-minutes."]}}